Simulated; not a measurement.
{"formula": "KH2PO3S", "space_group": "Cm", "property": "spontaneous polarisation and its reversal", "method": {"name": "r²SCAN, with a search for a non-polar structure from which the Berry phase could be followed, at 0 K", "program": "The DFT code, with our own scripts for that search", "known_error": "The error of these figures isn't known, since our tests against measurement counted no such run."}, "notes": ["References were sought only in the crystal's primitive cell. An antipolar order that needs a larger cell wasn't tried, and could lie far lower, even below the crystal.", "The search can miss a real ferroelectric, as in our tests it did NaNO₂, which reverses by turning its groups.", "The remaining notes are on the crystal's structure and ground state.", "The gap in r²SCAN is typically 20 to 30% too narrow, by our tests."], "caution": "Some of these results are doubtful; see the notes after them.", "structure": {"cell": {"a": 6.51, "b": 6.311, "c": 5.925, "beta": 109.51}, "sites": [["K", "2a", 0, 0, 0], ["H", "4b", 0.1734, 0.1906, 0.5808], ["P", "2a", 0.5003, 0, 0.5001], ["O", "2a", 0.2612, 0, 0.4854], ["O", "4b", 0.1133, 0.305, 0.6627], ["S", "2a", 0.5461, 0, 0.1871]], "relaxed_in": "r²SCAN", "starting_structure": "a measured one from the Crystallography Open Database"}, "values": {"spontaneous_polarisation_μC_per_cm2": null, "switching_barrier_upper_bound_meV_per_atom": null, "polar_well_depth_upper_bound_meV_per_atom": null, "ideal_switching_field_upper_bound_MV_per_cm": null}, "ground_state": {"method": "r²SCAN", "program": "dft", "energy_above_hull_meV_per_atom": 0, "magnetic_order": "none"}, "notes_on_the_results": {"notes": ["This run failed a check, so its figures are only in these notes, as calculated, and aren't given as values. The non-polar structure that was found is so distant that, without a firm path to it, it says little of the polar well.", "No polarisation or barrier is given. The reference is a non-polar structure halfway to the reversed crystal, but it has no gap, or one under 0.15 eV, in r²SCAN (whose gaps are usually too narrow). Each atom is taken straight to a nearby place of its kind in the reversed copy, so routes on which a group turns far, and most on which layers slide, aren't tried.", "Relaxed with its symmetry held, the reference has space group Cmmm, and came out 778 meV per atom above the crystal.", "With its own axes and origin, it has a = 6.215 Å, b = 8 Å and c = 5.064 Å, with K at 2a (0, 0, 0), H at 4j (0, 0.1222, 0.5), P at 2c (0.5, 0, 0.5), O at 2d (0, 0, 0.5), O at 4j (0, 0.3156, 0.5) and S at 2b (0.5, 0, 0).", "The reference lies so high that it says little of how firmly the crystal is polar, and no depth is given for the polar well.", "The search found only far references, which take a large shear, or a shift of over 1.2 Å for some atom or 0.56 Å as a root mean square. A real crystal may well not switch by so long a route."]}, "run_times": {"this_property": ["r²SCAN relaxation (8 atoms, 100 k-points, 11 steps): 10 s on 4 vCPUs (AMD EPYC).", "r²SCAN relaxation, 2 runs (8 atoms): 6 s (288 k-points, 7 steps) and 10 s (672 k-points, 6 steps) on 16 vCPUs (AMD EPYC).", "Together these used 4.9 vCPU-minutes."]}}